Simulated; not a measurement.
{"formula": "CdP4", "space_group": "P2_1/c", "property": "point defect", "of": {"defect": "Se on P's site", "site": ["P", "4e", 0.2623, 0.2104, 0.7519]}, "method": {"name": "r²SCAN supercell at one k-point, searched from several starting structures in PBEsol, corrected for its size, and set against HSE06's band edges", "program": "VASP 6.6.1, with our DFT code for the band edges and the permittivity, and pydefect 0.10.1 for the correction"}, "notes": ["Only the nearest neighbours are listed, so longer bonds may be left out."], "caution": "Some of these results are doubtful; see the notes after them.", "structure": {"cell": {"a": 5.289, "b": 5.176, "c": 7.66, "beta": 99.41}, "sites": [["Cd", "2a", 0, 0, 0], ["P", "4e", 0.2623, 0.2104, 0.7519], ["P", "4e", 0.3995, 0.602, 0.1003]], "relaxed_in": "r²SCAN", "starting_structure": "a measured one from the Crystallography Open Database"}, "values": {"host_band_gap_eV": 1.03, "stable_charges": [1, -1], "further_charges_may_be_stable": true, "transition_levels": [{"charges": "+1/-1", "above_valence_band_eV": 0.7, "below_conduction_band_eV": 0.32}], "formation_energy_with_fermi_level_at_valence_band_top_eV": {"+1": 0.91, "-1": 2.32}, "formation_energy_with_fermi_level_in_mid_gap_eV": 1.42, "growth_for_these_energies": {"favours_the_defect": "most", "chemical_potentials_from_elements_at_0_K_eV": {"Se": -0.82, "P": 0.0}, "in_equilibrium_with": ["elemental P", "solid CdSe from the Materials Project"]}}, "ground_state": {"method": "r²SCAN", "program": "our DFT code", "energy_above_hull_meV_per_atom": 0, "magnetic_order": "none"}, "repeats": [{"of": "the study of a defect", "report": ["With r²SCAN, our DFT code recomputed the charge states that are stable or nearly so, on VASP's structures, with its own PAW files and elemental energies. The conditions of growth, the permittivity and HSE06's shift of the band edges weren't recomputed. Our DFT code's orbitals weren't examined, so VASP's runs decide which states count, and which of them move with a band edge. VASP's values are in brackets. Counting from the valence-band top, it has (+1/−1) unsettled at 0.70 eV (unsettled at 0.70 eV). The defect's formation energy in mid-gap is 1.41 eV (1.42 eV).", "The repeat doesn't remove any doubt that the notes give."], "run_times": {"this_calculation": ["Our DFT code, r²SCAN single point, 3 runs (50 atoms, 1 k-point): from 16 s to 20 s (charged cell) on 4 vCPUs (AMD EPYC), summing to 55 s.", "pydefect, finite-size charge corrections, 2 runs: 2 to 3 s each on 4 vCPUs (AMD EPYC).", "Our DFT code, r²SCAN single point with band energies (10 atoms, 90 k-points, bands at 26 k-points): 13 s on 4 vCPUs (AMD EPYC).", "Together these used 4.9 vCPU-minutes."]}}], "notes_on_the_results": {"notes": ["Charges from +1 to −1 were calculated, in a supercell of 50 atoms whose images lie 10.0 Å apart. There, at one mean-value k-point, away from Γ, VASP relaxed 13 defect structures with PBEsol, and then, with r²SCAN, the best at each charge that the defect held. A relaxation stops, often at its first step in the second functional, once it is predicted to gain under 4 meV more in the first or 8 meV in the second, and that gain is counted. One that runs out of steps may have up to 50 meV left. The size correction (after Kumagai and Oba) uses a static permittivity of 16 to 26 by axis. Of two sites it is on the one that is lowest at a charge of +1, by 0.64 eV in PBEsol. Its other charges were started only there, and on another site its levels may differ.", "Aligned by the mean electrostatic potential, HSE06's valence-band top lies 0.24 eV below r²SCAN's, and its conduction-band bottom 0.17 eV above r²SCAN's, whose gap is 0.62 eV with the supercell's settings. Unless it is said below, a deep level stays put while those edges move, so its depth changes by that edge's shift.", "The level (+1/−1) is where those two charges cross, but the charge 0 may be stable between them, since not every starting structure settled in the search for a distortion that traps its electron. The charge of −1 may not be stable at all, since the state at a charge of 0 may lie lower.", "At a charge of +1, it has 2 P at 2.29 to 2.32 Å and 1 Cd at 2.84 Å, where P had 2 P at 2.18 Å and 1 Cd at 2.65 Å. At a charge of −1, it has 1 P at 2.26 Å and 1 Cd at 2.65 Å, where P had 2 P at 2.18 Å and 1 Cd at 2.65 Å (of which 1 P is now 3.16 Å away), and lies 1.0 Å off the site.", "Not every starting structure settled in the search for a distortion that traps an electron at a charge of +1, so a lower state at a charge of 0 may have been missed.", "These further numbers aren't settled. A state at a charge of 0 isn't counted, since a carrier might trap itself more deeply. If it is counted, then by r²SCAN's own states, at +1, 0 and −1, the metastable (+1/0) lies 0.32 eV below the conduction-band bottom.", "The remaining notes are on the crystal's structure and ground state.", "At its size, the gap in r²SCAN is typically 20 to 40% too narrow, by our tests, and can be under half the real one."], "on_the_method": {"known_error": "Twenty donors' levels were 0.15 eV from measured ones on average, but the seven deeper than 0.1 eV were 0.4 off and the worst 1.4; formation energies were 0.5 eV off for Schottky and Frenkel pairs, nearly all in halides, and a like calculation of neutral oxygen vacancies was 0.8 eV off."}}, "run_times": {"this_property": ["Our DFT code, r²SCAN single point (10 atoms, 48 k-points): 8 s on 4 vCPUs (AMD EPYC).", "Our DFT code, HSE06 single point with band energies (10 atoms, 72 k-points, bands at 5 k-points): 91 s on 16 vCPUs (AMD EPYC).", "Our DFT code, r²SCAN single point with band energies (10 atoms, 90 k-points, bands at 4 k-points): 10 s on 4 vCPUs (AMD EPYC).", "Our DFT code, r²SCAN DFPT Γ-point phonons, permittivity and Born charges with their ground state (10 atoms, 120 k-points, 486-point k-mesh for the density and further k-points of its own for the field's response): 78 s on 16 vCPUs (AMD EPYC).", "Our DFT code, r²SCAN DFPT Γ-point phonons with their ground state (10 atoms, 420 k-points): 64 s on 16 vCPUs (AMD EPYC).", "pydefect, finite-size charge corrections, 12 runs: 2 s each on 4 vCPUs, summing to 24 s.", "Its runs, timed or not, include those on the perfect crystal, and any on an element, but not those behind its hull of competing phases."]}}